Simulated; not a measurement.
{"formula": "SrMoO4", "space_group": "I4_1/a", "property": "an insulator's band gap by Slater's half-occupation idea, a semilocal stand-in for GW", "method": {"name": "the DFT-1/2 method, starting from the crystal as relaxed in r²SCAN", "program": "VASP 6.6.1; Quantum ESPRESSO 7.5 for the free atoms' tabulated potentials", "run_in": "PBEsol-1/2", "in_general": "Ferreira, Marques and Teles's method (2008) adds to PBEsol the change in an atom's potential on losing half an electron, cut off to give the widest gap. It is self-consistent, without spin–orbit coupling. Quantum ESPRESSO's atomic code gives that change in the potential, and VASP the levels. Our own scripts trim the change, add it to the PAW data, choose the shells and radii, and find the band edges.", "caveats": ["Its base functional and its rule for d shells were kept here partly because the alternatives overshot measured gaps further, and this crystal may have been among those compared."]}, "values": {"band_gap_in_PBEsol-1/2_in_eV": 5.0, "excess_of_the_least_direct_gap_over_the_band_gap_in_PBEsol-1/2_in_eV": 0}, "structure": {"origin_choice": 2, "cell": {"a": 5.411, "c": 11.987}, "sites": [["Sr", "4a", 0, 0.25, 0.125], ["Mo", "4b", 0, 0.25, 0.625], ["O", "16f", 0.138, 0.0137, 0.7065]], "relaxed_in": "r²SCAN", "starting_structure": "a measured one from the Crystallography Open Database"}, "notes_on_the_results": {"notes": ["Band gap in PBEsol-1/2, by VASP, on the structure that r²SCAN gave: 5.00 eV, direct, at Γ.", "In plain PBEsol, the valence top's projection on the atoms' orbitals is 97% O p. Half an electron was taken from O 2p.", "The radius was scanned on a coarser k-mesh, where plain PBEsol gives a gap of 3.74 eV. With O 2p's potential cut off at 1.24, 1.45 and 1.70 Å, the gap is 4.91, 4.99 and 4.65 eV, so 1.38 Å was taken, at the peak of a curve through those.", "With the correction, the projection is 98% O p at the valence top, and 71% Mo d and 20% O p at the conduction bottom.", "Band gap in r²SCAN itself, by our DFT code in the ground state: 4.16 eV, direct, at Γ."]}, "run_times": {"this_calculation": ["VASP, PBEsol-1/2 ground state and band-edge search, with the coarser runs that choose the correction (12 atoms, 75 k-points): 82 s on 16 vCPUs (Intel Xeon)."]}}